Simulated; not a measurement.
{"formula": "Bi2ZrO5", "space_group": "Pnma", "property": "lattice thermal conductivity", "of": {"temperature_K": 300}, "method": {"name": "harmonic phonons by finite displacements in r²SCAN", "program": "Our DFT code for the forces and phonopy 4.13 for the interpolation, with our own scripts for the force constants and sums", "known_error": "In our tests of r²SCAN, 11 of 136 crystals with a measured structure had an imaginary mode, and in 7 crystals whose lowest mode was at 20i to 73i cm⁻¹, VASP's lay within 9 cm⁻¹ of it."}, "notes": ["Wavevectors q are in the reciprocal axes of the conventional cell.", "The vibrations are calculated without spin–orbit coupling, which can shift them with such heavy atoms.", "The remaining notes are on the crystal's structure and ground state.", "The gap in r²SCAN is typically 20 to 30% too narrow, by our tests.", "With spin–orbit coupling a gap in r²SCAN is usually too narrow, so it needn't be nearer the real one than the gap without."], "caution": "The crystal's structure or ground state is in some doubt; see the notes after the results.", "structure": {"cell": {"a": 9.943, "b": 6.845, "c": 6.28}, "sites": [["Bi", "8d", 0.1731, 0.0003, 0.0208], ["Zr", "4c", 0.4978, 0.25, 0.9387], ["O", "4c", 0.2069, 0.25, 0.6632], ["O", "4c", 0.314, 0.25, 0.1345], ["O", "4c", 0.4917, 0.25, 0.587], ["O", "8d", 0.0843, 0.0308, 0.3464]], "relaxed_in": "r²SCAN", "starting_structure": "a calculated one from the Alexandria database"}, "values": {"conductivity_W_per_m_K": null}, "ground_state": {"method": "r²SCAN", "program": "our DFT code", "energy_above_hull_meV_per_atom": 53, "magnetic_order": "none"}, "notes_on_the_results": {"notes": ["No conductivity was calculated, since the Boltzmann equation needs every phonon to be real.", "There are imaginary modes at 4 of the 8 wavevectors that were calculated. The lowest calculated mode is 19i cm⁻¹ at q = (0, 0, 1/2). It has 91% of its kinetic energy on Bi, and moves the atoms mostly along b. Bi moves furthest. So the crystal would probably distort at 0 K, unless zero-point motion prevents it. Heat can make such a structure stable, which harmonic phonons can't show.", "The remaining notes are on the crystal's structure and ground state.", "The ground state's band edges weren't searched for again with spin–orbit coupling, so its gap with that may be too wide."]}, "run_times": {"this_property": ["Our DFT code, r²SCAN single point (32 atoms, 64 k-points): 53 s on 4 vCPUs (AMD EPYC).", "Our DFT code, r²SCAN single point, 118 runs: from 28 s (32 atoms, 64 k-points) to 2.9 min (64 atoms, 32 k-points) on 16 vCPUs (AMD EPYC), summing to 3.0 h.", "Our DFT code, r²SCAN DFPT permittivity and Born charges with their ground state (32 atoms, 36 k-points, further k-points of its own for the field's response): 2.4 min on 16 vCPUs (AMD EPYC).", "phonopy, phonon spectrum and thermal properties from given force constants (32 atoms): 7 s on 4 vCPUs (AMD EPYC).", "phonopy, phonon density of states from given force constants (32 atoms): 3 s on 4 vCPUs (AMD EPYC).", "Together these used 48 vCPU-hours."]}}